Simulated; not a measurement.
{"formula": "Y6MgZn5", "space_group": "Immm", "property": "plasma frequency and Fermi velocity", "method": {"name": "r²SCAN", "program": "The DFT code and BoltzTraP2 26.3.1", "known_error": "In our tests on 28 metals, its plasma frequencies missed the measured ones by 13% in the median and were mostly too high, most of all in the magnets Fe and FeSn, at 1.7 and 2.6 times the measured."}, "notes": ["BoltzTraP2 interpolated the bands from 6084 irreducible k-points. The sums over the Fermi surface are at 300 K, without spin–orbit coupling. The plasma frequency is Drude's, unscreened. All electrons are taken to have one mean free path λ, which isn't calculated. Correlations that make electrons heavier are left out."], "structure": {"cell": {"a": 5.085, "b": 7.204, "c": 15.288}, "sites": [["Y", "4g", 0, 0.2627, 0], ["Y", "8l", 0, 0.2442, 0.3286], ["Mg", "2b", 0, 0.5, 0.5], ["Zn", "2c", 0.5, 0.5, 0], ["Zn", "4i", 0, 0, 0.1558], ["Zn", "4j", 0.5, 0, 0.3346]], "relaxed_in": "r²SCAN", "starting_structure": "a calculated one from the Alexandria database"}, "values": {"plasma_frequency_eV": 3.12, "rms_fermi_velocity_1e5_m_per_s": 3.18, "resistivity_times_mean_free_path_1e-16_ohm_m2": 17.7, "lowest_plasma_frequency_eV": 2.94, "highest_plasma_frequency_eV": 3.2, "resistivity_times_mean_free_path_along_best_axis_1e-16_ohm_m2": 16.5, "resistivity_times_mean_free_path_along_worst_axis_1e-16_ohm_m2": 20.3}, "ground_state": {"method": "r²SCAN", "program": "dft", "energy_above_hull_meV_per_atom": 9, "magnetic_order": "none"}, "notes_on_the_results": {"notes": ["The plasma frequency is 3.20 eV along c, 3.20 along b and 2.94 along a, with a root mean square of 3.12. On their own k-mesh, these sums have 0.86 states per eV and atom at the Fermi level.", "The resistivity times λ is 16.5 × 10⁻¹⁶ Ω m² along b, 16.8 along c and 20.3 along a, with a harmonic mean of 17.7."]}, "run_times": {"this_property": ["r²SCAN single point with band energies, 14 runs (12 atoms, 160 k-points): from 9 s (bands at 50 k-points) to 87 s (bands at 2,028 k-points) on 16 vCPUs, summing to 9.2 min.", "BoltzTraP2, band interpolation and Boltzmann transport, 5 runs (12 atoms): from 3 s (8 bands, 50 irreducible k-points) to 38 s (9 bands, 2,236 irreducible k-points) on 4 vCPUs (AMD EPYC), summing to 59 s.", "BoltzTraP2, band interpolation and Boltzmann transport (12 atoms, 9 bands, 6,084 irreducible k-points): 2.1 min on 32 vCPUs (AMD EPYC).", "Together these used 3.6 vCPU-hours."]}}